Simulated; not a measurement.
{"formula": "Sr3Zn6Sn5", "space_group": "Pmmn", "property": "Bader charges", "method": {"name": "r²SCAN, with Bader's analysis of the density", "program": "our DFT code", "known_error": "In our tests on over 100 crystals, our DFT code's and VASP's mean charges of an element differed by 0.01 e in the median, and by about 0.3 e at most, in perchlorates, where our DFT code's match a calculation with all the electrons."}, "notes": ["Sites are numbered by element in the order of the structure's list, and are given only where an element's atoms differ by 0.05 e or more.", "A Bader charge is not an oxidation state: in a salt it's usually smaller, and in an alloy it also counts how the atoms share the space.", "Our own script averages the atoms' charges, and gives any maximum of the density on a bond between two like atoms of a non-metal or metalloid to those atoms.", "Electrons between the atoms, as in an electride, count as an atom's unless the density has a maximum there.", "The values leave out spin–orbit coupling."], "caution": "The crystal's structure or ground state is in some doubt; see the notes after the results.", "values": {"mean_charges_e": {"Sr": 1.37, "Zn": -0.12, "Sn": -0.67}, "charges_of_unlike_sites_e": {"Zn1": -0.03, "Zn2": -0.2, "Zn3": -0.02, "Zn4": -0.24, "Sn1": -0.86, "Sn2": -0.47, "Sn3": -0.78}, "mean_basin_volumes_Å3": {"Sr": 20.3, "Zn": 19.6, "Sn": 32.4}}, "structure": {"origin_choice": 2, "cell": {"a": 4.456, "b": 13.315, "c": 11.489}, "sites": [["Sr", "2a", 0.25, 0.25, 0.2427], ["Sr", "4e", 0.25, 0.5856, 0.2536], ["Zn", "2b", 0.25, 0.75, -0.0028], ["Zn", "2b", 0.25, 0.75, 0.5142], ["Zn", "4e", 0.25, 0.0873, 1.0013], ["Zn", "4e", 0.25, 0.5796, 0.6272], ["Sn", "2a", 0.25, 0.25, 0.8593], ["Sn", "4e", 0.25, 0.1098, 0.513], ["Sn", "4e", 0.25, 0.58, 0.8612]], "relaxed_in": "r²SCAN", "starting_structure": "a calculated one from the Alexandria database"}, "ground_state": {"method": "r²SCAN", "program": "our DFT code", "energy_above_hull_meV_per_atom": 54, "magnetic_order": "none"}, "notes_on_the_results": {"notes": ["The remaining notes are on the crystal's structure and ground state.", "The crystal's relaxation moved far from the starting structure."]}, "run_times": {"this_property": ["Our DFT code, r²SCAN single point with Bader charges (28 atoms, 144 k-points): 58 s on 16 vCPUs (Intel Xeon)."]}}